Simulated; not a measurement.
{"formula": "HfZrS4", "space_group": "C2/m", "property": "electronic permittivity and Born charges", "method": {"name": "HSE06 perturbation theory, with the ions held, on the structure from r²SCAN+rVV10", "program": "dft", "known_error": "In our tests of HSE06 on 19 crystals without moments, the electronic permittivity was typically 2% from the measured one, and at worst 35% too low."}, "notes": ["The indices and the reflectance, at normal incidence, hold well below the gap and above the vibrations, and the polarisability is by Clausius and Mossotti's relation. A single permittivity is a mean over directions, and the single index and the reflectance follow from the mean electronic permittivity. The principal indices are listed lowest first, and the birefringence is their spread.", "Tensors have x along a and y in the plane of a and b, and a Born tensor is that of the atom at its site's listed position, with a row for each direction of the field. An element's sites are numbered in the structure's order.", "The structure's stability wasn't tested in HSE06.", "The values leave out spin–orbit coupling.", "The remaining notes are on the crystal's structure and ground state.", "The gap in r²SCAN+rVV10 is typically 20 to 30% too narrow, by our tests."], "caution": "Some of these results are doubtful; see the notes after them.", "structure": {"cell": {"a": 12.184, "b": 3.655, "c": 6.333, "beta": 99.98}, "sites": [["Hf", "2a", 0, 0, 0], ["Zr", "2d", 0, 0.5, 0.5], ["S", "4i", 0.1201, 0, 0.3706], ["S", "4i", 0.3804, 0, 0.1241]], "relaxed_in": "r²SCAN+rVV10", "starting_structure": "a calculated one from the Alexandria database"}, "values": {"electronic_permittivity": 6.88, "refractive_index": 2.62, "principal_refractive_indices": [2.084, 2.854, 2.857], "birefringence": 0.773, "reflectance_below_the_gap": 0.201, "electronic_polarisability_Å3_per_formula_unit": 22.0, "electronic_permittivity_tensor": [[4.46, 0, -0.65], [0, 8.15, 0], [-0.65, 0, 8.05]], "born_charges_e": [{"site": "Hf", "mean": 4.86, "tensor": [[2.03, 0, -0.79], [0, 6.33, 0], [-0.8, 0, 6.24]]}, {"site": "Zr", "mean": 5.13, "tensor": [[2.14, 0, -0.77], [0, 6.71, 0], [-0.76, 0, 6.54]]}, {"site": "S1", "mean": -2.51, "tensor": [[-1.04, 0, 0.4], [0, -3.32, 0], [0.39, 0, -3.17]]}, {"site": "S2", "mean": -2.49, "tensor": [[-1.05, 0, 0.39], [0, -3.2, 0], [0.39, 0, -3.22]]}]}, "ground_state": {"method": "r²SCAN+rVV10", "program": "dft", "energy_above_hull_meV_per_atom": 8, "magnetic_order": "none"}, "notes_on_the_results": {"notes": ["Those differ slightly, which adds to the error of any difference between the runs, and can by itself fail a check.", "The field's first k-mesh was too coarse, so HSE06's response is from a finer one.", "Light that passes straight through the layers has indices of 2.854 and 2.857, which differ by 0.002.", "Where the gap without exact exchange is narrow or closed, as it is here, HSE06's electronic permittivity can be far off."]}, "run_times": {"this_property": ["HSE06 single point (6 atoms, 72 k-points): 8 s on 16 vCPUs (AMD EPYC).", "HSE06 DFPT permittivity and Born charges with their ground state (6 atoms, 72 k-points): 17 min on 16 vCPUs (AMD EPYC).", "r²SCAN DFPT permittivity and Born charges with their ground state (6 atoms, 72 k-points): 32 s on 16 vCPUs (AMD EPYC).", "r²SCAN DFPT permittivity and Born charges with their ground state (6 atoms, 160 k-points, further k-points of its own for the field's response): 31 s on 16 vCPUs (AMD EPYC).", "HSE06 DFPT permittivity and Born charges with their ground state (6 atoms, 270 k-points, further k-points of its own for the field's response): 95 s on 32 vCPUs (AMD EPYC).", "Together these used 5.8 vCPU-hours."]}}